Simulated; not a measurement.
{"step": "Al(Me-amd)Cl2* → Al(Me-amd)Cl* + Cl*", "abbreviations": {"Me-amd": "N,N'-dimethylacetamidinate, C4H9N2"}, "face": "CoAl(110)", "about": "Part of a network of reactions for the thermal atomic layer deposition of CoAl on itself. The slab was cut from the crystal at rev-vdW-DF2's lattice (a = 2.839 Å), and is 6.2 Å thick, with its lowest 50% of atoms held and Al and Co outermost. It's the face that NiAl and RhAl have lowest in rev-vdW-DF2, and its surface energy is 5% above that of CoAl's own lowest, (210), at the middle of the film's range of chemical potentials. In rev-vdW-DF2's tests of this slab with Cl, CO and an adatom, a finer k-mesh than the energies' moved an energy of adsorption by up to 0.02 eV (0.8%), a wider cell (where the site was the same) by 0.006 eV (0.3%), and more held layers by 0.04 eV (1.9%), where the percentages are of those energies' mean size. The clean slab has no moment in rev-vdW-DF2, but r²SCAN+rVV10 has a magnetic state that is 41 meV an atom lower, which isn't used.", "method": "Plane-wave PAW DFT in our DFT code. rev-vdW-DF2 made the structures and vibrations, from starts that learned potentials proposed, and r²SCAN+rVV10, optB88-vdW and RPBE are single points on those structures. optB88-vdW is close kin to rev-vdW-DF2, so their agreement shows little, and RPBE has no dispersion, so it binds large fragments too weakly. A star marks what is adsorbed. Each fragment is alone in its cell on a clean face, where a film that grows is crowded and rough. Energies are electronic, with no zero-point energy unless they say so. The slab is Al32Co32, with its lowest 32 atoms held, in a cell of 0.91 nm² by 25 Å, with a dipole correction. Its k-mesh is 2×2 shifted for structures and 3×3 shifted for energies, which are extrapolated from a Gaussian smearing of 0.2 eV. Each energy had a search for lower electronic states. rev-vdW-DF2's also tested for a magnet, and the other methods have spin only where it found one. Wavenumbers are with the slab held still, so by the reduced mass the stretch of a bond to one of its atoms is too low, by up to about half where that atom is much the lighter. Reactants and products are each at their lowest found, and apart, from runs that aren't among those timed here. Free molecules and solids were relaxed in rev-vdW-DF2 too, in cells and meshes of their own, and each method has one cutoff for them and the slab. Atoms count as bonded within 1.22 times the sum of their covalent radii plus 0.1 Å, and hollows of different stacking aren't told apart.", "search": "The learned potential PET-MAD began 18 scans and 40 guesses with the bonds half made, and refined the lowest, which it also tried at 24 other places. Another learned potential climbed from 32 copies of the lowest tops. DFT tried 4 of the lowest paths, and a lower one may exist. Moves between sites and conformers are taken to be faster than the step. One calculator jumped between all these structures, which is the likely cause of any warning on its trajectory's energy.", "known_errors": ["Against 15 barriers of small molecules on Ru, Rh, Ir and NiAl, derived from measurements (three are those of functionals that match molecular beams, one of them RPBE), the mean absolute error was 0.41 eV (46% of the mean size) in rev-vdW-DF2, 0.50 (55%) in r²SCAN+rVV10, 0.35 (39%) in optB88-vdW and 0.16 (18%) in RPBE. On average rev-vdW-DF2 put the 7 from the gas 0.56 eV (77%) too low, the 5 splittings on the surface 0.29 eV (31%) too low and the 3 recombinations 0.28 eV (22%) too high. In rev-vdW-DF2, 29 differences between them of over 0.2 eV (0.87 on average) were 58% off, and 86% had the right sign. So rev-vdW-DF2 missed our pass mark (0.2 eV and 25%, with differences under 50% off and 85% right in sign). RPBE met it. Trends between faces are barely tested. No measured case had a halogen, a precursor or a large ligand, or was on Mo or a silicide.", "In all 26 whole reactions that were checked against tabulated enthalpies (of metal halides, carbonyls and RuO₄), all four methods put the way from the gaseous precursor to the film too far uphill, by a mean 1.6 to 1.9 eV a molecule (47% to 57% of the mean size). Their spread doesn't show this error, and how it's shared among the steps is unknown.", "A random 162 steps were searched again on PET-MAD alone, about three times as hard and from another seed. In rev-vdW-DF2 its top was over 0.1 eV lower (about 14% of a typical barrier) in 24, and that much higher in 11. Only 10 of the lower ones were converged saddles that lead to the products, and those were at most 0.5 eV lower.", "As a test of the program alone, VASP made r²SCAN+rVV10 single points on the same structures for 1099 steps of smaller fragments without spin. Its barriers differed from our DFT code's by a mean 0.004 eV (0.6% of their mean size), and by at most 0.03."], "outcome": "The top is a saddle that was converged on DFT's forces, with a negative curvature along its mode. DFT relaxations from its two sides gave the structures before and after it. Those could stop at 0.05 eV/Å, so either may be a shelf and no true minimum.", "top_above_the_reactants_eV": {"rev-vdW-DF2": 0.21, "r²SCAN+rVV10": 0.21, "optB88-vdW": 0.23, "RPBE": 0.24, "range": "0.03 eV, 13% of their mean size (0.02 eV without RPBE)"}, "top_above_the_free_molecule_eV": {"rev-vdW-DF2": -1.81, "r²SCAN+rVV10": -2.15, "optB88-vdW": -1.78, "RPBE": 0.27, "range": "2.42 eV, 161% of their mean size (0.37 eV without RPBE)", "signs": "differ, but only by RPBE's"}, "reaction_energy_eV": {"rev-vdW-DF2": -0.18, "r²SCAN+rVV10": -0.19, "optB88-vdW": -0.15, "RPBE": -0.77, "range": "0.62 eV, 192% of their mean size (0.04 eV without RPBE)", "signs": "agree"}, "rates": {"about": "By transition-state theory, at kT/h over the highest in free energy of the top and the two sides, with no tunnelling, diffusion or count of equivalent paths. Where two fragments meet, a constant is per site, and is to be multiplied by both coverages. The adsorbate's atoms vibrate harmonically on a rigid slab, with imaginary modes and those under 50 cm⁻¹ raised to that, which understates the entropy of what is loosely bound.", "°C": [200, 300, 400], "forward": {"rev-vdW-DF2_zero_point_change_to_the_top_eV": 0.0, "rev-vdW-DF2_prefactor_over_the_top_at_300_°C_per_s": "3.8e+12", "log10_rate_constant_per_s": {"rev-vdW-DF2": [10.3, 10.7, 11.0], "r²SCAN+rVV10": [10.4, 10.8, 11.1], "optB88-vdW": [10.2, 10.6, 10.9], "RPBE": [10.0, 10.5, 10.8], "range": [0.4, 0.3, 0.3], "range_without_RPBE": [0.2, 0.2, 0.2]}}, "backward": {"rev-vdW-DF2_zero_point_change_to_the_top_eV": 0.0, "rev-vdW-DF2_prefactor_over_the_top_at_300_°C_per_s": "3.0e+10", "log10_rate_constant_per_s": {"rev-vdW-DF2": [6.4, 7.0, 7.5], "r²SCAN+rVV10": [6.2, 6.9, 7.4], "optB88-vdW": [6.5, 7.1, 7.6], "RPBE": [-0.2, 1.6, 2.9], "range": [6.7, 5.5, 4.7], "range_without_RPBE": [0.3, 0.2, 0.2]}}, "from_the_gas": {"about": "Of an ideal gas that is trapped at every collision, and then either leaves or takes this step, on 15 sites a nm².", "collisions_per_site_and_s_at_10_Pa": [6000.0, 5400.0, 5000.0], "log10_chance_per_collision": {"rev-vdW-DF2": [0.0, 0.0, 0.0], "r²SCAN+rVV10": [0.0, 0.0, 0.0], "optB88-vdW": [0.0, 0.0, 0.0], "RPBE": [-11.1, -10.5, -10.0], "range": [11.1, 10.5, 10.0], "range_without_RPBE": [0.0, 0.0, 0.0]}}}, "in_rev-vdW-DF2": {"apart": {"Al(Me-amd)Cl2*": "Al to 2 Al and 1 Co; N to 1 Al and 1 Co; Cl to 1 Co", "Al(Me-amd)Cl*": "Al to 2 Al and 1 Co; Cl to 1 Co", "Cl*": "Cl to 1 Al and 2 Co"}, "along_the_path": {"before": {"eV_against_the_top_on_the_structures_mesh": -0.14, "parting_Al1–Cl17_Å": 2.35, "bonded": "Al to 2 Al and 1 Co; N to 1 Al and 1 Co; H to 1 Co; Cl to 1 Co"}, "top": {"eV_against_the_top_on_the_structures_mesh": 0.0, "parting_Al1–Cl17_Å": 2.9, "bonded": "Al to 3 Al and 1 Co; N to 1 Al and 1 Co; Cl to 1 Al and 1 Co"}, "after": {"eV_against_the_top_on_the_structures_mesh": -0.27, "parting_Al1–Cl17_Å": 3.65, "bonded": "Al to 2 Al and 2 Co; N to 1 Al and 1 Co; Cl to 1 Al and 2 Co"}}, "at_the_top": {"bonds_to_the_slab_Å": {"Al1–Co(s)": [2.25], "Al1–Al(s)": [2.91, 3.13, 3.16], "N12–Al(s)": [2.03], "N12–Co(s)": [2.12], "Cl17–Co(s)": [2.32], "Cl17–Al(s)": [2.69]}, "own_bonds_Å": {"Al1–N6": 1.97, "C2–N6": 1.47, "N6–C7": 1.32, "C7–C8": 1.51, "C7–N12": 1.39, "N12–C13": 1.48, "Al1–Cl18": 2.15}, "bader_charge_e": -0.33, "bader_charges_e": {"Al1": 2.04, "C2": 0.3, "N6": -1.36, "C7": 0.94, "C8": 0.01, "N12": -1.28, "C13": 0.28, "Cl17": -0.69, "Cl18": -0.82}, "work_function_eV": {"clean": 5.0, "with_it": 4.24}, "d_band_centre_of_the_bonded_atoms_when_clean_eV": -0.72, "largest_move_of_a_slab_atom_Å": 0.18, "wavenumbers_cm-1": "90i 45 50 73 86 100 109 141 154 177 191 202 224 227 246 271 310 344 351 389 429 494 528 545 627 804 939 986 1009 1054 1074 1084 1090 1138 1284 1320 1344 1383 1404 1412 1429 1444 1454 1460 1497 2590 2901 2915 2933 2999 3005 3018 3060 3063", "structure_Å": "Al1 0.00 0.00 1.95; C2 2.40 0.19 3.62; H3 1.78 1.05 3.86; H4 3.33 0.54 3.13; H5 2.67 -0.31 4.57; N6 1.65 -0.72 2.74; C7 2.15 -1.93 2.54; C8 3.37 -2.38 3.30; H9 3.77 -3.31 2.90; H10 4.15 -1.62 3.24; H11 3.13 -2.52 4.37; N12 1.52 -2.83 1.68; C13 1.37 -4.17 2.31; H14 0.67 -4.10 3.17; H15 2.30 -4.64 2.63; H16 0.84 -4.89 1.61; Cl17 0.91 2.75 2.06; Cl18 -1.19 0.37 3.71; Al(s) -1.40 1.92 -0.09; Al(s) 1.97 -0.35 -0.16; Al(s) 0.24 -2.57 0.13; Co(s) -0.53 -0.34 -0.21; Co(s) 2.72 -2.76 -0.07; Al(s) 0.32 4.26 -0.08; Co(s) 1.16 1.95 -0.10"}}, "notes": ["No barrier was sought between the gas and its adsorbed state."], "run_times": ["a search for a fragment's poses with the learned potential PET-MAD (82 atoms): 705 s on 16 vCPUs (Intel Xeon).", "a search for a step's saddles with the learned potential PET-MAD (82 atoms): 1,000 s on 16 vCPUs (AMD EPYC).", "rev-vdW-DF2 search for a saddle and its ends in our DFT code, with the learned potential PET-MAD choosing the steps, 2 runs (82 atoms): 421 to 667 s each on 16 vCPUs (AMD EPYC, Intel Xeon).", "rev-vdW-DF2 relaxation of a slab in our DFT code (64 atoms): 17 s on 16 vCPUs (AMD EPYC).", "rev-vdW-DF2 single point on a slab in our DFT code, with a search for lower electronic states, 3 runs (64 to 82 atoms): 11 to 330 s each on 16 vCPUs (AMD EPYC).", "r²SCAN+rVV10 single point on a slab in our DFT code, with a search for lower electronic states, 2 runs (64 to 82 atoms): 66 to 89 s each on 16 vCPUs (AMD EPYC).", "optB88-vdW single point on a slab in our DFT code, with a search for lower electronic states, 2 runs (64 to 82 atoms): 23 to 140 s each on 16 vCPUs (AMD EPYC, Intel Xeon).", "RPBE single point on a slab in our DFT code, with a search for lower electronic states, 2 runs (64 to 82 atoms): 18 to 70 s each on 16 vCPUs (AMD EPYC, Intel Xeon).", "searches for saddles and their ends with a learned potential, and not DFT (82 atoms): 31 s on one shared H100.", "rev-vdW-DF2 force constants of an adsorbate by finite differences in our DFT code, 3 runs (82 atoms): 427 to 1,073 s each on 16 vCPUs (AMD EPYC, Intel Xeon)."]}